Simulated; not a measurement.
{"formula": "Ag2SiP2", "space_group": "I-42d", "property": "electric field gradients and quadrupole couplings", "method": {"name": "r²SCAN", "program": "dft", "known_error": "In our tests on 74 crystals, 83 quadrupole couplings of various elements lay typically 10% from the measured ones, and within 25% four times in five, though small ones can be far off."}, "notes": ["The gradients are for atoms at rest. Vzz is the tensor's principal value of largest size."], "caution": "Some of these results are doubtful; see the notes after them.", "values": {"sites": {"Ag": {"Vzz_1e21_V_per_m2": 14.4, "asymmetry": 0.03, "Vzz_axis": "at 90° to its shortest bond (to P)"}, "Si": {"Vzz_1e21_V_per_m2": 1.91, "asymmetry": 0.0}, "P": {"Vzz_1e21_V_per_m2": -2.91, "asymmetry": 0.96}}}, "structure": {"cell": {"a": 6.562, "c": 8.524}, "sites": [["Ag", "8d", 0.4483, 0.25, 0.125], ["Si", "4a", 0, 0, 0], ["P", "8d", 0.8302, 0.25, 0.125]], "relaxed_in": "r²SCAN", "starting_structure": "a calculated one from the Materials Project"}, "ground_state": {"method": "r²SCAN", "program": "dft", "energy_above_hull_meV_per_atom": 0, "magnetic_order": "none"}, "notes_on_the_results": {"notes": ["Among the atoms of Ag, Vzz lies along 4 different directions.", "By Löwdin's projections, Ag's d orbitals hold 9.84 electrons, and dxy + dx²−y² − (dxz + dyz)/2 − dz² is −0.03, with z along the axis of Vzz. These counts move charge from anions to cations, so they compare only between sites with like neighbours, and to about 0.03 electron. A positive imbalance makes Vzz more positive, but uneven p orbitals, which aren't counted, often outweigh it.", "Where the asymmetry is near 1, Vzz's sign and axis say little.", "The remaining notes are on the crystal's structure and ground state.", "In r²SCAN, a gap as narrow as this crystal's is often half the real one, or less."]}, "run_times": {"this_property": ["r²SCAN single point with electric field gradients (10 atoms, 192 k-points): 8 s on 4 vCPUs (AMD EPYC).", "r²SCAN single point (10 atoms, 192 k-points): 14 s on 4 vCPUs (AMD EPYC).", "Together these used 88 vCPU-seconds."]}}